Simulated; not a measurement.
{"formula": "Cu3TaNbO8", "space_group": "P1", "property": "band gap", "method": {"name": "HSE06, without phonons or spin–orbit coupling, but for the values that name the coupling", "program": "dft", "known_error": "In our tests on nine magnetic oxides of copper, HSE06's gap was always wider than the measured one, by 1.4 eV on average."}, "notes": ["Whether the gap is direct is judged in the zone of the magnetic cell, which is twice as large as the crystal's primitive cell and folds its bands.", "Excitations within a partly filled d shell can absorb light far below this gap.", "That is with the moments along c, and is only an estimate, since a magnet's band edges may be other states in the two methods.", "The remaining notes are on the crystal's structure and ground state.", "r²SCAN can choose the wrong magnetic order, or give one to a crystal that really has none."], "structure": {"cell": {"a": 5.191, "b": 5.453, "c": 6.028, "alpha": 73.53, "beta": 82.71, "gamma": 66.31}, "sites": [["Cu", "1a", 0, 0, 0], ["Cu", "1a", 0.0777, 0.8587, 0.5204], ["Cu", "1a", 0.5384, 0.9296, 0.7612], ["Ta", "1a", 0.3161, 0.3922, 0.1093], ["Nb", "1a", 0.7601, 0.4669, 0.415], ["O", "1a", 0.1759, 0.1898, 0.3913], ["O", "1a", 0.2743, 0.1857, 0.928], ["O", "1a", 0.3005, 0.7264, 0.8616], ["O", "1a", 0.3675, 0.6135, 0.3585], ["O", "1a", 0.7095, 0.2406, 0.1615], ["O", "1a", 0.7781, 0.1307, 0.6601], ["O", "1a", 0.8032, 0.6736, 0.5934], ["O", "1a", 0.9031, 0.6653, 0.1315]], "relaxed_in": "r²SCAN", "starting_structure": "a calculated one from the Materials Project"}, "values": {"band_gap_eV": 3.29, "gap_type": "indirect", "least_direct_gap_eV": 3.38, "band_gap_with_spin_orbit_eV": 3.28, "sizes_of_the_largest_moments_within_atomic_spheres_μB": {"Cu": 0.75, "O": 0.13}}, "ground_state": {"method": "r²SCAN", "program": "dft", "energy_above_hull_meV_per_atom": 35, "band_gap_eV": 1.1, "band_gap_with_spin_orbit_eV": 1.1, "magnetic_order": "antiferromagnetic"}, "notes_on_the_results": {"notes": ["The gap with spin–orbit coupling is HSE06's, less the 0.01 eV that the coupling takes from the gap in r²SCAN on this structure."]}, "run_times": {"this_property": ["HSE06 single point with band energies (26 atoms, 32 k-points, bands at 7 k-points, spin-polarised): 97 s on 16 vCPUs (AMD EPYC)."]}}